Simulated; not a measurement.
{"series": "the passivants of one bond (at Si90–Si98, one of the stack's own Si–Si bonds) in a stack of SiO₂ on strained Si₀.₇₅Ge₀.₂₅(001), by the passivant", "what_changes": "the passivant", "about": "These values are gathered from the members' own records, and the series may have further members that aren't given here. A pair of members is compared in the methods that have both. The methods disagree on it if two put it in opposite orders, each by more than any stated margin, and it's otherwise too close to tell if one is within that margin. Signs are counted likewise. A percentage is null where the mean size is within the margin. Agreement between methods doesn't show that they're right.", "quantities": [{"quantity": "the binding energy against the free atoms or radicals, in eV, with the Fermi level at mid-gap in Si₀.₇₅Ge₀.₂₅", "methods_and_checks": ["Plane-wave PAW DFT, with waves that fade out about a cutoff of 510 eV and end at 561, the one k-point (¼, ¼, ¼) and 0.01 eV of Gaussian smearing. The meta-GGA r²SCAN and the screened hybrid HSE06 each relaxed all the atoms, at a fixed lattice. The learned potential PET-MAD proposed the forms. Each defect is in its lowest held charge, and a group such as OH is whole unless a note says otherwise. A layer's band edges are calculated apart, in the same functional on a k-mesh, and lined up by the potential at its inner atoms. They are the bulk material's, and lack a thin layer's confinement, though a monolayer's are those of the lone sheet. A crystal's have r²SCAN's shift from spin–orbit coupling, which nothing else has, and a glass's lie in the tails of its bands. Against 10 measured activation energies of H₂'s reaction with dangling bonds and of the H's loss, with zero-point terms, HSE06 was 0.35 eV off on average (16% of their size). That missed our marks, but beat predicting no change between like cases. The others' mean misses were: HISS 0.36 eV (17%), r²SCAN 0.39 eV (18%). At the Si and Ge of a channel, its barriers counted from H₂ in the gas were on average 0.33 eV too low (21%), and its energies to free an H atom 0.48 eV too high (18%). Some of the measured barriers count from H₂ dissolved in the oxide, which could move that first error by 0.1 eV (6%) either way. Those are all in Si, SiGe, SiC or SiO₂, and no other material's, passivant's or step's energy was checked. r²SCAN's anharmonic X–H stretches were on average 2.6% from 12 measured ones, some of them on free surfaces. That failed our check, as it did no better between like cases than predicting no change. Against 10 measured levels of dangling bonds at Si and SiC under SiO₂, HSE06 was 0.58 eV off on average (28% of the gap). That failed our check, as it did no better between like cases than predicting no change. On Si its +1/0 levels were on average 0.31 eV too low (28%), and its 0/−1 levels 0.13 eV too high (12%). On SiC those of a C adatom over a second-layer C, which may not be the measured centre, were 2.01 eV too high (62%). Against 46 measured levels of main-group defects in bulk crystals, placed in the middle of such stacks' channels, HSE06 gave a value for 43, and was 0.13 eV off on average (7% of the gap). That missed our marks, but beat predicting no change between like cases. Against 24 measured levels of transition metals placed likewise, HSE06 was 0.18 eV off on average (13% of the gap). That passed our check. Against 9 measured levels in insulators, which are less surely assigned, HSE06 gave a value for 7, and was 0.54 eV off on average (8% of the insulator's calculated gap), mostly too low. That missed our marks, but beat predicting no change between like cases. Against 36 measured valence offsets at insulators, HSE06 was 0.73 eV off on average (36% of their size), mostly too low. That missed our marks, but beat predicting no change between like cases. HSE06's isotropic hyperfine couplings were a median of 22% from 9 measured ones. That missed our marks, but beat predicting no change between like cases. On SiO₂ on strained Si₀.₇₅Ge₀.₂₅(001): The disorder of so small a cell leaves a built-in field of about 0.5 V/nm in the film, in HSE06, which shifts its levels with depth. The alloy's order has two planes of pure Si and two of half Ge in turn, which a trend with depth will follow. The three planes beside interface 2 have no Ge."], "members": [{"member": "2 F", "note": "With the passivant: In HSE06 these atoms have left their sites in the clean stack, by up to 1.7 Å: in charge +2, +1 and 0, Si98. The energies and levels of such a charge include that rearrangement.", "HSE06": 8.91, "HISS": 9.11, "r²SCAN": 9.39}, {"member": "2 H", "note": "With the passivant: In HSE06 these atoms have left their sites in the clean stack, by up to 1.7 Å: in charge 0, Si98. The energies and levels of such a charge include that rearrangement.", "HSE06": 3.9, "HISS": 3.96, "r²SCAN": 4.07}, {"member": "F", "note": "In HSE06's charge +1 the passivant has left the defect's own atoms, and bonds to Si125. In HSE06's charge 0 the passivant has left the defect's own atoms, and bonds to Si125. In HSE06's charge −1 the passivant has left the defect's own atoms, and bonds to Si125. In HSE06's charge +1, 0 and −1 the named bond is still whole, and another has broken.", "HSE06": 4.32, "HISS": 4.5, "r²SCAN": 4.62}, {"member": "H", "note": "In HSE06's charge +1 the passivant has left the defect's own atoms, and bonds to Ge103. In HSE06's charge 0 the passivant has left the defect's own atoms, and bonds to Ge103. In HSE06's charge −1 the passivant has left the defect's own atoms, and bonds to Ge103. In HSE06's charge +1, 0 and −1 the named bond is still whole, and another has broken.", "HSE06": 1.98, "HISS": 2.0, "r²SCAN": 2.13}, {"member": "NH", "note": "In HSE06's charge 0 the named bond is still whole, and another has broken.", "HSE06": 4.42, "HISS": 4.51, "r²SCAN": 4.52}, {"member": "O", "note": "In HSE06's charge +2 the named bond is still whole, and another has broken. With the passivant: In HSE06's charge +1 every held start rebonded, so that the defect left the site at which it was made, or spread into the glass. A level to a charge that stayed includes that rearrangement, which needn't be undone when the carrier returns. With the passivant: In r²SCAN charge +2 lies 0.72 eV lower, by its relaxation alone, once the defect has moved to a site nearby, which isn't counted here.", "HSE06": 6.5, "HISS": 6.6, "r²SCAN": 6.78}], "agreement": {"margin": 0.05, "all methods": {"on_each_member's_sign": {"agree": 6, "disagree": 0}, "on_each_pair's_order": {"agree": 14, "disagree": 1}}, "HISS against HSE06": {"on_each_member's_sign": {"agree": 6, "disagree": 0}, "on_each_pair's_order": {"agree": 14, "disagree": 0, "too_close_to_tell": 1}, "mean_difference": 0.108, "mean_absolute_difference_as_percent_of_the_mean_size": 2.2, "mean_absolute_difference_in_changes_between_members_as_percent_of_their_mean_size": 3.0}, "r²SCAN against HSE06": {"on_each_member's_sign": {"agree": 6, "disagree": 0}, "on_each_pair's_order": {"agree": 14, "disagree": 1}, "mean_difference": 0.247, "mean_absolute_difference_as_percent_of_the_mean_size": 4.9, "mean_absolute_difference_in_changes_between_members_as_percent_of_their_mean_size": 5.8}}}, {"quantity": "the energy that passivation takes up, in eV, with atoms exchanged with their elements and the Fermi level at mid-gap in Si₀.₇₅Ge₀.₂₅", "methods_and_checks": ["Plane-wave PAW DFT, with waves that fade out about a cutoff of 510 eV and end at 561, the one k-point (¼, ¼, ¼) and 0.01 eV of Gaussian smearing. The meta-GGA r²SCAN and the screened hybrid HSE06 each relaxed all the atoms, at a fixed lattice. The learned potential PET-MAD proposed the forms. Each defect is in its lowest held charge, and a group such as OH is whole unless a note says otherwise. A layer's band edges are calculated apart, in the same functional on a k-mesh, and lined up by the potential at its inner atoms. They are the bulk material's, and lack a thin layer's confinement, though a monolayer's are those of the lone sheet. A crystal's have r²SCAN's shift from spin–orbit coupling, which nothing else has, and a glass's lie in the tails of its bands. Against 10 measured activation energies of H₂'s reaction with dangling bonds and of the H's loss, with zero-point terms, HSE06 was 0.35 eV off on average (16% of their size). That missed our marks, but beat predicting no change between like cases. The others' mean misses were: HISS 0.36 eV (17%), r²SCAN 0.39 eV (18%). At the Si and Ge of a channel, its barriers counted from H₂ in the gas were on average 0.33 eV too low (21%), and its energies to free an H atom 0.48 eV too high (18%). Some of the measured barriers count from H₂ dissolved in the oxide, which could move that first error by 0.1 eV (6%) either way. Those are all in Si, SiGe, SiC or SiO₂, and no other material's, passivant's or step's energy was checked. r²SCAN's anharmonic X–H stretches were on average 2.6% from 12 measured ones, some of them on free surfaces. That failed our check, as it did no better between like cases than predicting no change. Against 10 measured levels of dangling bonds at Si and SiC under SiO₂, HSE06 was 0.58 eV off on average (28% of the gap). That failed our check, as it did no better between like cases than predicting no change. On Si its +1/0 levels were on average 0.31 eV too low (28%), and its 0/−1 levels 0.13 eV too high (12%). On SiC those of a C adatom over a second-layer C, which may not be the measured centre, were 2.01 eV too high (62%). Against 46 measured levels of main-group defects in bulk crystals, placed in the middle of such stacks' channels, HSE06 gave a value for 43, and was 0.13 eV off on average (7% of the gap). That missed our marks, but beat predicting no change between like cases. Against 24 measured levels of transition metals placed likewise, HSE06 was 0.18 eV off on average (13% of the gap). That passed our check. Against 9 measured levels in insulators, which are less surely assigned, HSE06 gave a value for 7, and was 0.54 eV off on average (8% of the insulator's calculated gap), mostly too low. That missed our marks, but beat predicting no change between like cases. Against 36 measured valence offsets at insulators, HSE06 was 0.73 eV off on average (36% of their size), mostly too low. That missed our marks, but beat predicting no change between like cases. HSE06's isotropic hyperfine couplings were a median of 22% from 9 measured ones. That missed our marks, but beat predicting no change between like cases. On SiO₂ on strained Si₀.₇₅Ge₀.₂₅(001): The disorder of so small a cell leaves a built-in field of about 0.5 V/nm in the film, in HSE06, which shifts its levels with depth. The alloy's order has two planes of pure Si and two of half Ge in turn, which a trend with depth will follow. The three planes beside interface 2 have no Ge."], "members": [{"member": "2 F", "note": "With the passivant: In HSE06 these atoms have left their sites in the clean stack, by up to 1.7 Å: in charge +2, +1 and 0, Si98. The energies and levels of such a charge include that rearrangement.", "HSE06": -7.36, "HISS": -7.81, "r²SCAN": -7.68}, {"member": "2 H", "note": "With the passivant: In HSE06 these atoms have left their sites in the clean stack, by up to 1.7 Å: in charge 0, Si98. The energies and levels of such a charge include that rearrangement.", "HSE06": 0.63, "HISS": 0.56, "r²SCAN": 0.6}, {"member": "F", "note": "In HSE06's charge +1 the passivant has left the defect's own atoms, and bonds to Si125. In HSE06's charge 0 the passivant has left the defect's own atoms, and bonds to Si125. In HSE06's charge −1 the passivant has left the defect's own atoms, and bonds to Si125. In HSE06's charge +1, 0 and −1 the named bond is still whole, and another has broken.", "HSE06": -3.54, "HISS": -3.85, "r²SCAN": -3.76}, {"member": "H", "note": "In HSE06's charge +1 the passivant has left the defect's own atoms, and bonds to Ge103. In HSE06's charge 0 the passivant has left the defect's own atoms, and bonds to Ge103. In HSE06's charge −1 the passivant has left the defect's own atoms, and bonds to Ge103. In HSE06's charge +1, 0 and −1 the named bond is still whole, and another has broken.", "HSE06": 0.28, "HISS": 0.27, "r²SCAN": 0.2}, {"member": "NH", "note": "In HSE06's charge 0 the named bond is still whole, and another has broken.", "HSE06": -0.95, "HISS": -1.21, "r²SCAN": -1.06}, {"member": "O", "note": "In HSE06's charge +2 the named bond is still whole, and another has broken. With the passivant: In HSE06's charge +1 every held start rebonded, so that the defect left the site at which it was made, or spread into the glass. A level to a charge that stayed includes that rearrangement, which needn't be undone when the carrier returns. With the passivant: In r²SCAN charge +2 lies 0.72 eV lower, by its relaxation alone, once the defect has moved to a site nearby, which isn't counted here.", "HSE06": -3.79, "HISS": -4.07, "r²SCAN": -3.95}], "agreement": {"margin": 0.05, "all methods": {"on_each_member's_sign": {"agree": 6, "disagree": 0}, "on_each_pair's_order": {"agree": 15, "disagree": 0}}, "HISS against HSE06": {"on_each_member's_sign": {"agree": 6, "disagree": 0}, "on_each_pair's_order": {"agree": 15, "disagree": 0}, "mean_difference": -0.23, "mean_absolute_difference_as_percent_of_the_mean_size": 8.3, "mean_absolute_difference_in_changes_between_members_as_percent_of_their_mean_size": 5.4}, "r²SCAN against HSE06": {"on_each_member's_sign": {"agree": 6, "disagree": 0}, "on_each_pair's_order": {"agree": 15, "disagree": 0}, "mean_difference": -0.153, "mean_absolute_difference_as_percent_of_the_mean_size": 5.6, "mean_absolute_difference_in_changes_between_members_as_percent_of_their_mean_size": 3.5}}}, {"quantity": "the level +2/+1 with the passivant, in eV over the valence edge of Si₀.₇₅Ge₀.₂₅", "methods_and_checks": ["Plane-wave PAW DFT, with waves that fade out about a cutoff of 510 eV and end at 561, the one k-point (¼, ¼, ¼) and 0.01 eV of Gaussian smearing. The meta-GGA r²SCAN and the screened hybrid HSE06 each relaxed all the atoms, at a fixed lattice. The learned potential PET-MAD proposed the forms. Each defect is in its lowest held charge, and a group such as OH is whole unless a note says otherwise. A layer's band edges are calculated apart, in the same functional on a k-mesh, and lined up by the potential at its inner atoms. They are the bulk material's, and lack a thin layer's confinement, though a monolayer's are those of the lone sheet. A crystal's have r²SCAN's shift from spin–orbit coupling, which nothing else has, and a glass's lie in the tails of its bands. Against 10 measured activation energies of H₂'s reaction with dangling bonds and of the H's loss, with zero-point terms, HSE06 was 0.35 eV off on average (16% of their size). That missed our marks, but beat predicting no change between like cases. The others' mean misses were: HISS 0.36 eV (17%), r²SCAN 0.39 eV (18%). At the Si and Ge of a channel, its barriers counted from H₂ in the gas were on average 0.33 eV too low (21%), and its energies to free an H atom 0.48 eV too high (18%). Some of the measured barriers count from H₂ dissolved in the oxide, which could move that first error by 0.1 eV (6%) either way. Those are all in Si, SiGe, SiC or SiO₂, and no other material's, passivant's or step's energy was checked. r²SCAN's anharmonic X–H stretches were on average 2.6% from 12 measured ones, some of them on free surfaces. That failed our check, as it did no better between like cases than predicting no change. Against 10 measured levels of dangling bonds at Si and SiC under SiO₂, HSE06 was 0.58 eV off on average (28% of the gap). That failed our check, as it did no better between like cases than predicting no change. On Si its +1/0 levels were on average 0.31 eV too low (28%), and its 0/−1 levels 0.13 eV too high (12%). On SiC those of a C adatom over a second-layer C, which may not be the measured centre, were 2.01 eV too high (62%). Against 46 measured levels of main-group defects in bulk crystals, placed in the middle of such stacks' channels, HSE06 gave a value for 43, and was 0.13 eV off on average (7% of the gap). That missed our marks, but beat predicting no change between like cases. Against 24 measured levels of transition metals placed likewise, HSE06 was 0.18 eV off on average (13% of the gap). That passed our check. Against 9 measured levels in insulators, which are less surely assigned, HSE06 gave a value for 7, and was 0.54 eV off on average (8% of the insulator's calculated gap), mostly too low. That missed our marks, but beat predicting no change between like cases. Against 36 measured valence offsets at insulators, HSE06 was 0.73 eV off on average (36% of their size), mostly too low. That missed our marks, but beat predicting no change between like cases. HSE06's isotropic hyperfine couplings were a median of 22% from 9 measured ones. That missed our marks, but beat predicting no change between like cases. On SiO₂ on strained Si₀.₇₅Ge₀.₂₅(001): The disorder of so small a cell leaves a built-in field of about 0.5 V/nm in the film, in HSE06, which shifts its levels with depth. The alloy's order has two planes of pure Si and two of half Ge in turn, which a trend with depth will follow. The three planes beside interface 2 have no Ge."], "members": [{"member": "2 F", "note": "In HSE06 these two charges are never the lowest together. With the passivant: In HSE06 these atoms have left their sites in the clean stack, by up to 1.7 Å: in charge +2, +1 and 0, Si98. The energies and levels of such a charge include that rearrangement.", "HSE06": 0.0, "HISS": 0.1}, {"member": "2 H", "note": "With the passivant: In HSE06 these atoms have left their sites in the clean stack, by up to 1.7 Å: in charge 0, Si98. The energies and levels of such a charge include that rearrangement.", "r²SCAN": -1.48}, {"member": "NH", "note": "In HSE06 these two charges are never the lowest together. In HSE06's charge 0 the named bond is still whole, and another has broken.", "HSE06": -0.11, "HISS": 0.01, "TASK": -0.35, "r²SCAN": -0.27}, {"member": "O", "note": "In HSE06's charge +2 the named bond is still whole, and another has broken. With the passivant: In HSE06's charge +1 every held start rebonded, so that the defect left the site at which it was made, or spread into the glass. A level to a charge that stayed includes that rearrangement, which needn't be undone when the carrier returns. With the passivant: In r²SCAN charge +2 lies 0.72 eV lower, by its relaxation alone, once the defect has moved to a site nearby, which isn't counted here.", "HSE06": -0.8, "HISS": -0.71, "TASK": -1.36, "r²SCAN": -1.12}]}, {"quantity": "the level +2/0 with the passivant, in eV over the valence edge of Si₀.₇₅Ge₀.₂₅", "methods_and_checks": ["Plane-wave PAW DFT, with waves that fade out about a cutoff of 510 eV and end at 561, the one k-point (¼, ¼, ¼) and 0.01 eV of Gaussian smearing. The meta-GGA r²SCAN and the screened hybrid HSE06 each relaxed all the atoms, at a fixed lattice. The learned potential PET-MAD proposed the forms. Each defect is in its lowest held charge, and a group such as OH is whole unless a note says otherwise. A layer's band edges are calculated apart, in the same functional on a k-mesh, and lined up by the potential at its inner atoms. They are the bulk material's, and lack a thin layer's confinement, though a monolayer's are those of the lone sheet. A crystal's have r²SCAN's shift from spin–orbit coupling, which nothing else has, and a glass's lie in the tails of its bands. Against 10 measured activation energies of H₂'s reaction with dangling bonds and of the H's loss, with zero-point terms, HSE06 was 0.35 eV off on average (16% of their size). That missed our marks, but beat predicting no change between like cases. The others' mean misses were: HISS 0.36 eV (17%), r²SCAN 0.39 eV (18%). At the Si and Ge of a channel, its barriers counted from H₂ in the gas were on average 0.33 eV too low (21%), and its energies to free an H atom 0.48 eV too high (18%). Some of the measured barriers count from H₂ dissolved in the oxide, which could move that first error by 0.1 eV (6%) either way. Those are all in Si, SiGe, SiC or SiO₂, and no other material's, passivant's or step's energy was checked. r²SCAN's anharmonic X–H stretches were on average 2.6% from 12 measured ones, some of them on free surfaces. That failed our check, as it did no better between like cases than predicting no change. Against 10 measured levels of dangling bonds at Si and SiC under SiO₂, HSE06 was 0.58 eV off on average (28% of the gap). That failed our check, as it did no better between like cases than predicting no change. On Si its +1/0 levels were on average 0.31 eV too low (28%), and its 0/−1 levels 0.13 eV too high (12%). On SiC those of a C adatom over a second-layer C, which may not be the measured centre, were 2.01 eV too high (62%). Against 46 measured levels of main-group defects in bulk crystals, placed in the middle of such stacks' channels, HSE06 gave a value for 43, and was 0.13 eV off on average (7% of the gap). That missed our marks, but beat predicting no change between like cases. Against 24 measured levels of transition metals placed likewise, HSE06 was 0.18 eV off on average (13% of the gap). That passed our check. Against 9 measured levels in insulators, which are less surely assigned, HSE06 gave a value for 7, and was 0.54 eV off on average (8% of the insulator's calculated gap), mostly too low. That missed our marks, but beat predicting no change between like cases. Against 36 measured valence offsets at insulators, HSE06 was 0.73 eV off on average (36% of their size), mostly too low. That missed our marks, but beat predicting no change between like cases. HSE06's isotropic hyperfine couplings were a median of 22% from 9 measured ones. That missed our marks, but beat predicting no change between like cases. On SiO₂ on strained Si₀.₇₅Ge₀.₂₅(001): The disorder of so small a cell leaves a built-in field of about 0.5 V/nm in the film, in HSE06, which shifts its levels with depth. The alloy's order has two planes of pure Si and two of half Ge in turn, which a trend with depth will follow. The three planes beside interface 2 have no Ge."], "members": [{"member": "2 F", "note": "With the passivant: In HSE06 these atoms have left their sites in the clean stack, by up to 1.7 Å: in charge +2, +1 and 0, Si98. The energies and levels of such a charge include that rearrangement.", "HSE06": -0.33, "HISS": -0.19, "TASK": -0.67, "r²SCAN": -0.52}, {"member": "NH", "note": "In HSE06's charge 0 the named bond is still whole, and another has broken.", "HSE06": -0.23, "HISS": -0.17, "TASK": -0.4, "r²SCAN": -0.38}], "agreement": {"margin": 0.05, "HISS against HSE06": {"on_each_member's_sign": {"agree": 2, "disagree": 0}, "on_each_pair's_order": {"agree": 0, "disagree": 0, "too_close_to_tell": 1}, "mean_difference": 0.1, "mean_absolute_difference_as_percent_of_the_mean_size": 35.7, "mean_absolute_difference_in_changes_between_members_as_percent_of_their_mean_size": 80.0}, "TASK against HSE06": {"on_each_member's_sign": {"agree": 2, "disagree": 0}, "on_each_pair's_order": {"agree": 1, "disagree": 0}, "mean_difference": -0.255, "mean_absolute_difference_as_percent_of_the_mean_size": 91.1, "mean_absolute_difference_in_changes_between_members_as_percent_of_their_mean_size": 170.0}, "r²SCAN against HSE06": {"on_each_member's_sign": {"agree": 2, "disagree": 0}, "on_each_pair's_order": {"agree": 1, "disagree": 0}, "mean_difference": -0.17, "mean_absolute_difference_as_percent_of_the_mean_size": 60.7, "mean_absolute_difference_in_changes_between_members_as_percent_of_their_mean_size": 40.0}}}, {"quantity": "the level +1/0 with the passivant, in eV over the valence edge of Si₀.₇₅Ge₀.₂₅", "methods_and_checks": ["Plane-wave PAW DFT, with waves that fade out about a cutoff of 510 eV and end at 561, the one k-point (¼, ¼, ¼) and 0.01 eV of Gaussian smearing. The meta-GGA r²SCAN and the screened hybrid HSE06 each relaxed all the atoms, at a fixed lattice. The learned potential PET-MAD proposed the forms. Each defect is in its lowest held charge, and a group such as OH is whole unless a note says otherwise. A layer's band edges are calculated apart, in the same functional on a k-mesh, and lined up by the potential at its inner atoms. They are the bulk material's, and lack a thin layer's confinement, though a monolayer's are those of the lone sheet. A crystal's have r²SCAN's shift from spin–orbit coupling, which nothing else has, and a glass's lie in the tails of its bands. Against 10 measured activation energies of H₂'s reaction with dangling bonds and of the H's loss, with zero-point terms, HSE06 was 0.35 eV off on average (16% of their size). That missed our marks, but beat predicting no change between like cases. The others' mean misses were: HISS 0.36 eV (17%), r²SCAN 0.39 eV (18%). At the Si and Ge of a channel, its barriers counted from H₂ in the gas were on average 0.33 eV too low (21%), and its energies to free an H atom 0.48 eV too high (18%). Some of the measured barriers count from H₂ dissolved in the oxide, which could move that first error by 0.1 eV (6%) either way. Those are all in Si, SiGe, SiC or SiO₂, and no other material's, passivant's or step's energy was checked. r²SCAN's anharmonic X–H stretches were on average 2.6% from 12 measured ones, some of them on free surfaces. That failed our check, as it did no better between like cases than predicting no change. Against 10 measured levels of dangling bonds at Si and SiC under SiO₂, HSE06 was 0.58 eV off on average (28% of the gap). That failed our check, as it did no better between like cases than predicting no change. On Si its +1/0 levels were on average 0.31 eV too low (28%), and its 0/−1 levels 0.13 eV too high (12%). On SiC those of a C adatom over a second-layer C, which may not be the measured centre, were 2.01 eV too high (62%). Against 46 measured levels of main-group defects in bulk crystals, placed in the middle of such stacks' channels, HSE06 gave a value for 43, and was 0.13 eV off on average (7% of the gap). That missed our marks, but beat predicting no change between like cases. Against 24 measured levels of transition metals placed likewise, HSE06 was 0.18 eV off on average (13% of the gap). That passed our check. Against 9 measured levels in insulators, which are less surely assigned, HSE06 gave a value for 7, and was 0.54 eV off on average (8% of the insulator's calculated gap), mostly too low. That missed our marks, but beat predicting no change between like cases. Against 36 measured valence offsets at insulators, HSE06 was 0.73 eV off on average (36% of their size), mostly too low. That missed our marks, but beat predicting no change between like cases. HSE06's isotropic hyperfine couplings were a median of 22% from 9 measured ones. That missed our marks, but beat predicting no change between like cases. On SiO₂ on strained Si₀.₇₅Ge₀.₂₅(001): The disorder of so small a cell leaves a built-in field of about 0.5 V/nm in the film, in HSE06, which shifts its levels with depth. The alloy's order has two planes of pure Si and two of half Ge in turn, which a trend with depth will follow. The three planes beside interface 2 have no Ge."], "members": [{"member": "2 F", "note": "In HSE06 these two charges are never the lowest together. With the passivant: In HSE06 these atoms have left their sites in the clean stack, by up to 1.7 Å: in charge +2, +1 and 0, Si98. The energies and levels of such a charge include that rearrangement.", "HSE06": -0.66, "HISS": -0.49, "r²SCAN": -0.82}, {"member": "2 H", "note": "With the passivant: In HSE06 these atoms have left their sites in the clean stack, by up to 1.7 Å: in charge 0, Si98. The energies and levels of such a charge include that rearrangement.", "HSE06": -0.29, "HISS": -0.11, "TASK": -0.52, "r²SCAN": -0.46}, {"member": "F", "note": "In HSE06's charge +1 the passivant has left the defect's own atoms, and bonds to Si125. In HSE06's charge 0 the passivant has left the defect's own atoms, and bonds to Si125. In HSE06's charge −1 the passivant has left the defect's own atoms, and bonds to Si125. In HSE06's charge +1, 0 and −1 the named bond is still whole, and another has broken.", "HSE06": 0.05, "HISS": 0.15, "TASK": -0.34, "r²SCAN": -0.21}, {"member": "H", "note": "In HSE06's charge +1 the passivant has left the defect's own atoms, and bonds to Ge103. In HSE06's charge 0 the passivant has left the defect's own atoms, and bonds to Ge103. In HSE06's charge −1 the passivant has left the defect's own atoms, and bonds to Ge103. In HSE06's charge +1, 0 and −1 the named bond is still whole, and another has broken.", "HSE06": 0.05, "HISS": 0.17, "r²SCAN": -0.21}, {"member": "NH", "note": "In HSE06 these two charges are never the lowest together. In HSE06's charge 0 the named bond is still whole, and another has broken.", "HSE06": -0.36, "HISS": -0.35, "TASK": -0.45, "r²SCAN": -0.49}, {"member": "O", "note": "In HSE06's charge +2 the named bond is still whole, and another has broken. With the passivant: In HSE06's charge +1 every held start rebonded, so that the defect left the site at which it was made, or spread into the glass. A level to a charge that stayed includes that rearrangement, which needn't be undone when the carrier returns. With the passivant: In r²SCAN charge +2 lies 0.72 eV lower, by its relaxation alone, once the defect has moved to a site nearby, which isn't counted here.", "HSE06": -0.29, "HISS": -0.16, "TASK": -0.4, "r²SCAN": -0.41}]}, {"quantity": "the level 0/−1 with the passivant, in eV over the valence edge of Si₀.₇₅Ge₀.₂₅", "methods_and_checks": ["Plane-wave PAW DFT, with waves that fade out about a cutoff of 510 eV and end at 561, the one k-point (¼, ¼, ¼) and 0.01 eV of Gaussian smearing. The meta-GGA r²SCAN and the screened hybrid HSE06 each relaxed all the atoms, at a fixed lattice. The learned potential PET-MAD proposed the forms. Each defect is in its lowest held charge, and a group such as OH is whole unless a note says otherwise. A layer's band edges are calculated apart, in the same functional on a k-mesh, and lined up by the potential at its inner atoms. They are the bulk material's, and lack a thin layer's confinement, though a monolayer's are those of the lone sheet. A crystal's have r²SCAN's shift from spin–orbit coupling, which nothing else has, and a glass's lie in the tails of its bands. Against 10 measured activation energies of H₂'s reaction with dangling bonds and of the H's loss, with zero-point terms, HSE06 was 0.35 eV off on average (16% of their size). That missed our marks, but beat predicting no change between like cases. The others' mean misses were: HISS 0.36 eV (17%), r²SCAN 0.39 eV (18%). At the Si and Ge of a channel, its barriers counted from H₂ in the gas were on average 0.33 eV too low (21%), and its energies to free an H atom 0.48 eV too high (18%). Some of the measured barriers count from H₂ dissolved in the oxide, which could move that first error by 0.1 eV (6%) either way. Those are all in Si, SiGe, SiC or SiO₂, and no other material's, passivant's or step's energy was checked. r²SCAN's anharmonic X–H stretches were on average 2.6% from 12 measured ones, some of them on free surfaces. That failed our check, as it did no better between like cases than predicting no change. Against 10 measured levels of dangling bonds at Si and SiC under SiO₂, HSE06 was 0.58 eV off on average (28% of the gap). That failed our check, as it did no better between like cases than predicting no change. On Si its +1/0 levels were on average 0.31 eV too low (28%), and its 0/−1 levels 0.13 eV too high (12%). On SiC those of a C adatom over a second-layer C, which may not be the measured centre, were 2.01 eV too high (62%). Against 46 measured levels of main-group defects in bulk crystals, placed in the middle of such stacks' channels, HSE06 gave a value for 43, and was 0.13 eV off on average (7% of the gap). That missed our marks, but beat predicting no change between like cases. Against 24 measured levels of transition metals placed likewise, HSE06 was 0.18 eV off on average (13% of the gap). That passed our check. Against 9 measured levels in insulators, which are less surely assigned, HSE06 gave a value for 7, and was 0.54 eV off on average (8% of the insulator's calculated gap), mostly too low. That missed our marks, but beat predicting no change between like cases. Against 36 measured valence offsets at insulators, HSE06 was 0.73 eV off on average (36% of their size), mostly too low. That missed our marks, but beat predicting no change between like cases. HSE06's isotropic hyperfine couplings were a median of 22% from 9 measured ones. That missed our marks, but beat predicting no change between like cases. On SiO₂ on strained Si₀.₇₅Ge₀.₂₅(001): The disorder of so small a cell leaves a built-in field of about 0.5 V/nm in the film, in HSE06, which shifts its levels with depth. The alloy's order has two planes of pure Si and two of half Ge in turn, which a trend with depth will follow. The three planes beside interface 2 have no Ge."], "members": [{"member": "F", "note": "In HSE06's charge +1 the passivant has left the defect's own atoms, and bonds to Si125. In HSE06's charge 0 the passivant has left the defect's own atoms, and bonds to Si125. In HSE06's charge −1 the passivant has left the defect's own atoms, and bonds to Si125. In HSE06's charge +1, 0 and −1 the named bond is still whole, and another has broken.", "HSE06": 0.7, "HISS": 0.99, "TASK": 0.49, "r²SCAN": 0.45}, {"member": "H", "note": "In HSE06's charge +1 the passivant has left the defect's own atoms, and bonds to Ge103. In HSE06's charge 0 the passivant has left the defect's own atoms, and bonds to Ge103. In HSE06's charge −1 the passivant has left the defect's own atoms, and bonds to Ge103. In HSE06's charge +1, 0 and −1 the named bond is still whole, and another has broken.", "HSE06": 0.78, "HISS": 1.07, "TASK": 0.6, "r²SCAN": 0.5}], "agreement": {"margin": 0.05, "HISS against HSE06": {"on_each_member's_sign": {"agree": 2, "disagree": 0}, "on_each_pair's_order": {"agree": 1, "disagree": 0}, "mean_difference": 0.29, "mean_absolute_difference_as_percent_of_the_mean_size": 39.2, "mean_absolute_difference_in_changes_between_members_as_percent_of_their_mean_size": 0.0}, "TASK against HSE06": {"on_each_member's_sign": {"agree": 2, "disagree": 0}, "on_each_pair's_order": {"agree": 1, "disagree": 0}, "mean_difference": -0.195, "mean_absolute_difference_as_percent_of_the_mean_size": 26.4, "mean_absolute_difference_in_changes_between_members_as_percent_of_their_mean_size": 37.5}, "r²SCAN against HSE06": {"on_each_member's_sign": {"agree": 2, "disagree": 0}, "on_each_pair's_order": {"agree": 0, "disagree": 0, "too_close_to_tell": 1}, "mean_difference": -0.265, "mean_absolute_difference_as_percent_of_the_mean_size": 35.8, "mean_absolute_difference_in_changes_between_members_as_percent_of_their_mean_size": 37.5}}}]}